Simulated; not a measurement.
{"formula": "Ta6MnGa2", "space_group": "P-62m", "property": "orbital make-up of the electronic states", "method": {"name": "r²SCAN, with Löwdin's projections of the states", "program": "our DFT code", "known_error": "In our tests on 61 crystals, our DFT code and VASP agreed within 0.05 eV on a centre and 1 point on a share nine times in ten, but another choice of orbitals often changes a share by 10 to 60% of itself, and typically moves a centre by 0.1 eV, or by 0.3 for an early metal's d and 0.7 for a metal's p."}, "notes": ["Our DFT code projects the states on free atoms' orbitals, made orthogonal by Löwdin's method, and our own script averages over energy, so counts and shares are approximate.", "A shell's centre is the mean energy of the middle 80% of its filled states, over all its element's atoms, and its marks are the means around their 10% and 90% points. Its count includes its share of the bonds, so a formally empty shell has one too.", "Energies are from the Fermi level, and states are counted down to −12 eV, or −17 for Ta 5d, Ga 4s and Ga 4p. A shell may have gaps between its marks, so its centre is a mean and needn't be a level. Weight in a distant band can pull a mark far out, and the centre too.", "Densities of states are of both spins, and are converged to about 5%, except beside narrow peaks and in dips. Those at the Fermi level are averaged over about 0.1 eV, so beside a steep edge they take in its tail.", "The rest of the states lies in shells that aren't named, such as most elements' outer s, or in no orbital, as between the atoms. Most metals' empty p shells aren't projected on, so their neighbours' counts and shares take in part of that weight.", "These states are calculated without spin–orbit coupling, which would split Ta 5d."], "structure": {"cell": {"a": 7.306, "c": 3.215}, "sites": [["Ta", "3f", 0.4033, 0, 0], ["Ta", "3g", 0.7442, 0, 0.5], ["Mn", "1a", 0, 0, 0], ["Ga", "2d", "1/3", "2/3", 0.5]], "relaxed_in": "r²SCAN", "starting_structure": "a calculated one from the Open Quantum Materials Database"}, "values": {"filled_shells": {"Ta 5d": {"electrons_per_atom": 4.0, "centre_eV": -2.17, "lower_mark_eV": -4.7, "upper_mark_eV": -0.5}, "Mn 3d": {"electrons_per_atom": 5.9, "centre_eV": -2.05, "lower_mark_eV": -3.5, "upper_mark_eV": -0.6}, "Ga 4s": {"electrons_per_atom": 1.1, "centre_eV": -7.28, "lower_mark_eV": -9.1, "upper_mark_eV": -3.3}, "Ga 4p": {"electrons_per_atom": 2.5, "centre_eV": -3.09, "lower_mark_eV": -6.3, "upper_mark_eV": -1.0}}, "states_at_the_fermi_level_per_eV_per_atom": 0.51, "mean_states_per_eV_per_atom_in_ranges_from_the_fermi_level": {"−1.5 to 0 eV": 0.88, "−0.3 to 0 eV": 0.62, "0 to 0.3 eV": 0.53, "0 to 1.5 eV": 0.55}, "shares_at_the_fermi_level_percent": {"Ta 5d": 77, "Mn 3d": 13, "Ga 4p": 5, "the rest": 4}, "states_at_the_fermi_level_per_eV_per_atom_of_its_element": {"Ta 5d": 0.59, "Mn 3d": 0.62, "Ga 4s": 0.006, "Ga 4p": 0.12}}, "ground_state": {"method": "r²SCAN", "program": "our DFT code", "energy_above_hull_meV_per_atom": 60, "magnetic_order": "none"}, "notes_on_the_results": {"notes": ["Within 1.5 eV of the Fermi level the density of states, per eV and atom and averaged over about 0.1 eV, is highest (1.10) at −1.05 eV. Within 1.5 eV of the Fermi level it is lowest (0.46) at +1.20 eV."]}, "run_times": {"this_property": ["Our DFT code, r²SCAN single point with density of states (9 atoms, 396 k-points, 2,420-point k-mesh for the density of states): 18 s on 16 vCPUs (AMD EPYC)."]}}